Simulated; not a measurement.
{"formula": "AlAsO4", "space_group": "P3_121", "property": "point defect", "of": {"defect": "Al on As's site"}, "method": {"name": "HSE06 supercell at one k-point, with the atoms held where r²SCAN left them after a search in PBEsol, and corrected for its size", "program": "VASP 6.6.1, with our DFT code for the band gap and the permittivities, and pydefect 0.10.1 for the correction", "known_error": "This sort of defect wasn't checked systematically, but donors' levels deeper than 0.1 eV were 0.3 eV from measured ones on average, and anion vacancies' 0.5 eV; it binds localised holes less deeply than our study in r²SCAN, by up to 2 eV in the widest gaps."}, "notes": ["Charges from +2 to −2 were calculated, in a supercell of 72 atoms whose images lie 10.1 Å apart. There, at one k-point, VASP relaxed 16 defect structures with PBEsol, and then, with r²SCAN, the best at each charge that the defect held. A relaxation stops, often at its first step in the second functional, once it is predicted to gain under 4 meV more in the first or 8 meV in the second, and that gain is counted. One that runs out of steps may have up to 50 meV left. The size correction (after Kumagai and Oba) uses a static permittivity of 4.9 to 5.0 by axis.", "Each charge's spin was chosen in PBEsol, at a k-point that splits degenerate levels, so a higher one may be the true one. Only the nearest neighbours are listed, so longer bonds may be left out.", "The remaining notes are on the crystal's structure and ground state.", "The gap in r²SCAN is typically 20 to 30% too narrow, by our tests."], "caution": "Some of these results are doubtful; see the notes after them.", "structure": {"cell": {"a": 5.035, "c": 11.265}, "sites": [["Al", "3a", 0.4576, 0, "1/3"], ["As", "3b", 0.4557, 0, "5/6"], ["O", "6c", 0.1087, 0.7019, 0.2809], ["O", "6c", 0.1178, 0.7138, 0.7866]], "relaxed_in": "r²SCAN", "starting_structure": "a measured one from the Crystallography Open Database"}, "values": {"host_band_gap_eV": 6.28, "stable_charges": null, "transition_levels": [{"charges": "+1/0", "above_valence_band_eV": null, "below_conduction_band_eV": null}, {"charges": "0/-1", "above_valence_band_eV": null, "below_conduction_band_eV": null}, {"charges": "-1/-2", "above_valence_band_eV": 3.61, "below_conduction_band_eV": 2.68}]}, "ground_state": {"method": "r²SCAN", "program": "our DFT code", "energy_above_hull_meV_per_atom": 0, "magnetic_order": "none"}, "notes_on_the_results": {"notes": ["VASP then ran HSE06 on four of the defect's structures and on the perfect cell, with the atoms held. Those are the states that were stable in r²SCAN or might become so, and the hybrid hasn't tested any other charge. The valence-band top is the perfect cell's highest level, moved by r²SCAN's step from its k-point to the true top, and the gap of 6.3 eV is HSE06's by our DFT code.", "The study in r²SCAN has these doubts. At a charge of +1, but for the move of the valence-band top to HSE06's, holes are bound hardly more deeply than in the perfect crystal, if at all, and may lie on the host. So that charge isn't counted. At a charge of 0 the second hole comes out 2.88 eV less deep than the first, but from plain r²SCAN, which tends to spread such carriers. So that charge may well lie lower, and its energy and levels aren't settled. By this method a hole also traps itself in the perfect crystal, by 0.84 eV, so no more than the rest of its depth binds it to the defect. Whether a charge more positive than 0 is stable isn't known, since that turns on an energy that this method can't give. The hybrid ran only on its structures, so a level beside a charge of +1 and 0 isn't settled here either.", "As the Fermi level rises through the gap, the defect's charge seems to go from +1 to 0, then −1, then −2. (+1/0) isn't settled, and came out 0.91 eV above the valence-band top and 5.37 eV below the conduction-band bottom. (0/−1) isn't settled, and came out 2.07 eV above the valence-band top and 4.22 eV below the conduction-band bottom. (−1/−2) lies 3.61 eV above the valence-band top and 2.68 eV below the conduction-band bottom.", "Counting from the valence-band top, the study from r²SCAN's energies, in the same gap, has (+1/0) at 1.00 eV; (0/−1) unsettled at 1.59 eV; (−1/−2) at 4.47 eV. Not all of that study's levels are settled.", "At a charge of −2, it has 4 O at 1.75 Å, where As had 4 O at 1.67 Å. At a charge of −1, with one unpaired electron and 91% of the atoms' spin on two O, it has 4 O at 1.71 to 1.81 Å, where As had 4 O at 1.67 Å, and lies 0.3 Å off the site. At a charge of 0, with two unpaired electrons and 93% of the atoms' spin on four O, it has 4 O at 1.73 Å, where As had 4 O at 1.67 Å. At a charge of +1, with three unpaired electrons and 88% of the atoms' spin on four O, it has 4 O at 1.73 to 1.76 Å, where As had 4 O at 1.67 Å.", "At a charge of +1, HSE06 leaves a force of 1.0 eV/Å, net of any in the perfect cell, on an atom, so that state might gain up to some tenths of an eV by relaxing. The study in r²SCAN traps a hole 4.47 eV from the valence-band top, at a charge of −1. Methods can differ by half an eV or more on such a carrier, even on one structure.", "HSE06 often makes so wide a gap too narrow, by a few tenths of an eV or, in the widest, by over 2 eV, so levels may lie further from one edge or both than is given, and one just inside the true gap may be missed."]}, "run_times": {"this_property": ["Our DFT code, r²SCAN single point (18 atoms, 50 k-points): 6 s on 4 vCPUs (Intel Xeon).", "Our DFT code, HSE06 single point with band energies (18 atoms, 36 k-points, bands at 1 k-point): 31 s on 16 vCPUs (Intel Xeon).", "Our DFT code, r²SCAN single point with band energies (18 atoms, 72 k-points, bands at 4 k-points): 9 s on 4 vCPUs (Intel Xeon).", "Our DFT code, r²SCAN DFPT Γ-point phonons, permittivity and Born charges with their ground state (18 atoms, 50 k-points, 72-point k-mesh for the field's response in a reduced basis): 7.9 min on 16 vCPUs (Intel Xeon).", "pydefect, finite-size charge corrections, 27 runs: 2 to 4 s each on 4 vCPUs, summing to 77 s.", "Its runs, timed or not, include those on the perfect crystal, and the semilocal search for the defect's structures."]}}